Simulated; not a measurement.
{"formula": "CaV4O10", "space_group": "Pmm2", "property": "phonon spectrum", "method": {"name": "harmonic phonons by finite displacements in r²SCAN+U", "program": "The DFT code for the forces and phonopy 4.13 for the interpolation, with our own scripts for the force constants and sums", "known_error": "In our tests of r²SCAN on magnetic insulators, mostly with a U, the highest optical frequency at Γ, without any longitudinal shift, was typically 1% from the measured one and at worst 35% (17 crystals), and the entropy, which lacks the spins' part, up to 22% too low (4)."}, "notes": ["The force constants are from frozen waves at 8 distinct wavevectors, on a superlattice that is at least 7 Å across.", "The LO–TO splitting is from Born charges and ε∞ found by perturbation theory with PBEsol+U, on the crystal as relaxed in PBEsol+U, with a U of 2.4 eV on V, so the longitudinal modes and the highest frequency are less sure than the rest.", "The optical frequencies at Γ are without the shift of the longitudinal modes.", "On a superlattice under 10 Å across the displacements may be off by 5% or more, since it has few of the long waves on which they rest.", "The sums over the modes are given whether or not the crystal survives to each temperature, and leave out anharmonicity, thermal expansion and the spins' part.", "An instability between the calculated wavevectors could be missed, as could a weak one to a uniform strain.", "The Debye temperature is that of a Debye spectrum with the same mean frequency, and can lie far from the usual one, which rests on the sound waves.", "The dispersion's lines are in the reciprocal axes of the conventional cell, and run from Γ up to the wave that doubles the primitive cell. A point with * is interpolated, which is least sure for the lowest branches, and can make a real mode imaginary. At ζ = 0 the longitudinal modes have their shift for that direction. On a superlattice under 10 Å across, a low mode with * can be off by half or more, as one was in our test of HfVGe. Here the interpolation may well make the lowest modes too soft.", "Wavevectors q are in the reciprocal axes of the conventional cell.", "The remaining notes are on the crystal's structure and ground state.", "r²SCAN+U can choose the wrong magnetic order, or give one to a crystal that really has none.", "A U can give moments to a compound with one d electron that really has none, as it does the metal SrVO₃, and VO₂, whose ions really pair."], "caution": "Some of these results are doubtful; see the notes after them.", "values": {"has_imaginary_modes": false, "highest_frequency_cm-1": 1100, "optical_frequencies_at_gamma_cm-1": [81, 82, 88, 135, 147, 153, 173, 192, 209, 225, 232, 237, 254, 259, 260, 271, 277, 285, 300, 321, 322, 370, 371, 374, 412, 418, 484, 486, 510, 523, 532, 536, 537, 644, 678, 679, 703, 872, 924, 935, 1055, 1062], "highest_longitudinal_frequency_at_gamma_cm-1": 1090, "frequencies_at_zone_boundary_cm-1": {"q = (0, 1/2, 0)": [29, 46, 51, 73, 94, 102, 129, 135, 138, 167, 206, 219, 221, 227, 239, 249, 258, 276, 277, 277, 279, 288, 324, 325, 373, 381, 395, 400, 406, 495, 501, 526, 533, 534, 537, 628, 632, 678, 679, 754, 918, 935, 951, 1056, 1061], "q = (0, 1/2, 1/2)": [43, 87, 87, 91, 93, 108, 126, 149, 155, 167, 169, 170, 222, 224, 229, 254, 262, 268, 272, 274, 279, 282, 315, 321, 371, 371, 392, 403, 404, 485, 500, 526, 528, 532, 537, 568, 586, 678, 678, 680, 807, 953, 999, 1083, 1097], "q = (0, 0, 1/2)": [50, 58, 74, 89, 98, 118, 123, 152, 156, 165, 170, 178, 214, 231, 239, 260, 265, 267, 272, 275, 282, 289, 302, 319, 359, 372, 395, 406, 428, 479, 491, 509, 518, 532, 536, 537, 620, 677, 679, 679, 803, 957, 998, 1080, 1100], "q = (1/2, 0, 1/2)": [72, 102, 108, 122, 125, 145, 159, 170, 179, 186, 193, 221, 226, 232, 258, 281, 282, 283, 290, 331, 349, 354, 367, 376, 378, 412, 415, 417, 423, 456, 463, 483, 486, 523, 530, 543, 601, 712, 731, 745, 831, 921, 937, 1060, 1068], "q = (1/2, 1/2, 1/2)": [73, 104, 108, 119, 131, 145, 161, 166, 168, 186, 200, 225, 228, 228, 257, 270, 279, 308, 310, 324, 334, 354, 364, 368, 374, 406, 417, 422, 435, 442, 460, 494, 502, 507, 520, 550, 603, 710, 732, 745, 831, 921, 937, 1060, 1068], "q = (1/2, 0, 0)": [93, 120, 120, 132, 146, 162, 164, 171, 178, 196, 196, 244, 253, 253, 261, 287, 288, 294, 296, 310, 324, 334, 336, 378, 385, 418, 418, 422, 423, 465, 465, 486, 495, 527, 540, 544, 603, 734, 754, 765, 845, 896, 910, 1045, 1049], "q = (1/2, 1/2, 0)": [95, 120, 123, 134, 142, 164, 165, 168, 172, 176, 219, 247, 250, 253, 258, 281, 288, 306, 310, 310, 329, 331, 338, 362, 369, 417, 417, 427, 436, 449, 462, 506, 506, 511, 525, 554, 606, 732, 756, 765, 845, 896, 910, 1045, 1049]}, "dispersion_cm-1": {"(ζ, 0, 0)": {"ζ = 0": [0, 0, 0, 81, 82, 88, 144, 147, 153, 173, 192, 224, 225, 233, 237, 254, 259, 260, 271, 285, 300, 301, 321, 322, 370, 371, 381, 412, 418, 484, 486, 510, 523, 532, 536, 644, 678, 678, 703, 770, 872, 924, 935, 1055, 1062], "ζ = 1/4*": [63, 86, 98, 107, 122, 140, 150, 182, 189, 196, 210, 225, 231, 236, 255, 264, 277, 291, 291, 309, 310, 339, 347, 347, 361, 380, 396, 408, 409, 451, 471, 479, 509, 527, 549, 582, 621, 737, 743, 767, 860, 908, 922, 1050, 1055], "ζ = 1/2": [93, 120, 120, 132, 146, 162, 164, 171, 178, 196, 196, 244, 253, 253, 261, 287, 288, 294, 296, 310, 324, 334, 336, 378, 385, 418, 418, 422, 423, 465, 465, 486, 495, 527, 540, 544, 603, 734, 754, 765, 845, 896, 910, 1045, 1049]}, "(0, ζ, 0)": {"ζ = 0": [0, 0, 0, 81, 82, 89, 135, 147, 153, 173, 202, 209, 232, 232, 237, 254, 260, 265, 271, 277, 285, 301, 321, 322, 371, 371, 374, 418, 418, 486, 510, 523, 532, 536, 537, 611, 644, 678, 679, 750, 917, 935, 948, 1056, 1062], "ζ = 1/4*": [18, 30, 49, 70, 78, 103, 135, 138, 147, 170, 204, 214, 224, 231, 239, 253, 256, 269, 275, 277, 286, 290, 321, 327, 370, 374, 385, 408, 415, 490, 506, 525, 533, 535, 537, 617, 640, 678, 679, 752, 918, 935, 949, 1056, 1062], "ζ = 1/2": [29, 46, 51, 73, 94, 102, 129, 135, 138, 167, 206, 219, 221, 227, 239, 249, 258, 276, 277, 277, 279, 288, 324, 325, 373, 381, 395, 400, 406, 495, 501, 526, 533, 534, 537, 628, 632, 678, 679, 754, 918, 935, 951, 1056, 1061]}, "(0, 0, ζ)": {"ζ = 0": [0, 0, 0, 81, 85, 88, 135, 147, 154, 173, 192, 209, 225, 232, 249, 259, 260, 267, 271, 277, 285, 301, 322, 322, 370, 371, 374, 412, 418, 484, 492, 523, 532, 533, 537, 537, 644, 678, 679, 703, 872, 924, 980, 1055, 1090], "ζ = 1/4*": [22, 48, 50, 88, 88, 90, 138, 140, 155, 176, 181, 190, 227, 235, 237, 259, 262, 267, 272, 279, 280, 294, 312, 320, 364, 373, 383, 409, 423, 482, 491, 521, 522, 532, 536, 537, 630, 677, 679, 692, 829, 945, 990, 1069, 1095], "ζ = 1/2": [50, 58, 74, 89, 98, 118, 123, 152, 156, 165, 170, 178, 214, 231, 239, 260, 265, 267, 272, 275, 282, 289, 302, 319, 359, 372, 395, 406, 428, 479, 491, 509, 518, 532, 536, 537, 620, 677, 679, 679, 803, 957, 998, 1080, 1100]}}, "density_of_states": {"bin_width_cm-1": 100, "percent_of_modes": [6, 17, 20, 16, 12, 9, 4, 5, 2, 4, 4]}, "mean_frequency_cm-1": 407, "mean_frequency_by_element_cm-1": {"Ca": 208, "V": 365, "O": 443}, "debye_temperature_of_the_mean_frequency_K": 780, "widest_gap_cm-1": 46, "branch_groups": [{"branches": 29, "range_cm-1": [0, 436], "kinetic_energy_percent": {"O": 60, "V": 29, "Ca": 10}}, {"branches": 11, "range_cm-1": [442, 770], "kinetic_energy_percent": {"O": 78, "V": 22}}, {"branches": 3, "range_cm-1": [803, 999], "kinetic_energy_percent": {"O": 80, "V": 19}}, {"branches": 2, "range_cm-1": [1045, 1100], "kinetic_energy_percent": {"O": 75, "V": 25}}], "zero_point_energy_meV_per_atom": 75.6, "vibrational_free_energy_meV_per_atom": {"50 K": 75, "100 K": 74, "200 K": 66, "298 K": 50, "600 K": -31, "1000 K": -192}, "vibrational_entropy_J_per_K_mol_atoms": {"50 K": 1.2, "100 K": 4.4, "200 K": 11.7, "298 K": 18.2, "600 K": 32.6, "1000 K": 44.5}, "isochoric_heat_capacity_J_per_K_mol_atoms": {"50 K": 2.5, "100 K": 7.1, "200 K": 14.2, "298 K": 18.0, "600 K": 22.5, "1000 K": 24.0}, "isochoric_specific_heat_at_298_K_J_per_g_K": 0.67, "mean_on_site_force_constant_N_per_m": {"Ca": 117, "V": 595, "O": 253}, "rms_displacement_along_one_axis_at_298_K_Å": null, "rms_displacement_along_one_axis_at_0_K_Å": null, "rms_displacement_by_axis_at_298_K_Å": null}, "structure": {"cell": {"a": 3.578, "b": 11.289, "c": 4.816}, "sites": [["Ca", "1a", 0, 0, 0], ["V", "2g", 0, 0.3492, 0.2222], ["V", "2h", 0.5, 0.1552, 0.462], ["O", "1b", 0, 0.5, 0.3279], ["O", "1c", 0.5, 0, 0.3097], ["O", "2g", 0, 0.1768, 0.3204], ["O", "2g", 0, 0.3504, 0.8956], ["O", "2h", 0.5, 0.1274, 0.7976], ["O", "2h", 0.5, 0.3217, 0.3344]], "relaxed_in": "r²SCAN+U (U = 1 eV on V)", "starting_structure": "a calculated one from the Alexandria database"}, "ground_state": {"method": "r²SCAN+U", "program": "dft", "energy_above_hull_meV_per_atom": 39, "magnetic_order": "antiferromagnetic"}, "notes_on_the_results": {"notes": ["The zone's boundary is listed only where a wave doubles the cell. The softest mode there has 47% of its kinetic energy on V, 39% on O and 14% on Ca, and moves the atoms mostly along c.", "Every element moves unusually far, at least in one direction, so the interpolation may have made a sound branch too soft. So the displacements are unsettled and may be far off, and the sums at 50 to 200 K are less sure than the rest.", "The forces are those of its calculated antiferromagnetic order at 0 K.", "The remaining notes are on the crystal's structure and ground state.", "Learned potentials relaxed some other structures of this formula and put them higher, and DFT didn't calculate them, so one may still be lower."]}, "run_times": {"this_property": ["r²SCAN+U single point, 126 runs (spin-polarised): from 80 s (30 atoms, 144 k-points) to 6.6 min (60 atoms, 72 k-points) on 16 vCPUs, summing to 7.4 h.", "PBEsol+U single point, 2 runs (30 atoms, 24 k-points, spin-polarised): 38 to 39 s each on 4 vCPUs (AMD EPYC).", "PBEsol+U single point, 2 runs (30 atoms, 96 k-points, spin-polarised): 24 to 26 s each on 16 vCPUs (AMD EPYC).", "PBEsol+U search for the lowest filling of the orbitals (30 atoms, 9 k-points, spin-polarised, light settings): 24 s on 4 vCPUs (AMD EPYC).", "PBEsol+U relaxation (30 atoms, 48 k-points, spin-polarised, 6 steps): 36 s on 16 vCPUs (AMD EPYC).", "PBEsol+U single point with band energies, 2 runs (30 atoms, 96 k-points, spin-polarised): 31 s (bands at 8 k-points) and 74 s (bands at 74 k-points) on 16 vCPUs (AMD EPYC).", "PBEsol+U DFPT permittivity and Born charges with their ground state (30 atoms, 96 k-points, 192-point k-mesh for the field's response in a reduced basis, spin-polarised): 14 min on 32 vCPUs (AMD EPYC).", "phonopy, phonon spectrum and thermal properties from given force constants (15 atoms): 6 s on 4 vCPUs (Intel Xeon).", "phonopy, phonon density of states from given force constants (15 atoms): 2 s on 4 vCPUs (Intel Xeon).", "phonopy, phonon dispersion from given force constants (15 atoms): 1 s on 4 vCPUs (Intel Xeon).", "Together these used 127 vCPU-hours."]}}